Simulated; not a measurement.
{"formula": "Sc2Pt3Si2", "space_group": "Pbam", "property": "Bader charges", "method": {"name": "r²SCAN, with Bader's analysis of the density", "program": "our DFT code", "known_error": "In our tests on over 100 crystals, our DFT code's and VASP's mean charges of an element differed by 0.01 e in the median, and by about 0.3 e at most, in perchlorates, where our DFT code's match a calculation with all the electrons."}, "notes": ["A Bader charge is not an oxidation state: in a salt it's usually smaller, and in an alloy it also counts how the atoms share the space.", "Our own script averages the atoms' charges, and gives any maximum of the density on a bond between two like atoms of a non-metal or metalloid to those atoms.", "Electrons between the atoms, as in an electride, count as an atom's unless the density has a maximum there.", "The values leave out spin–orbit coupling."], "structure": {"cell": {"a": 6.378, "b": 8.686, "c": 4.051}, "sites": [["Sc", "4g", 0.1087, 0.3305, 0], ["Pt", "2a", 0, 0, 0], ["Pt", "4h", 0.1911, 0.588, 0.5], ["Si", "4h", 0.0744, 0.8508, 0.5]], "relaxed_in": "r²SCAN", "starting_structure": "a measured one from the Crystallography Open Database"}, "values": {"mean_charges_e": {"Sc": 1.68, "Pt": -1.53, "Si": 0.62}, "mean_basin_volumes_Å3": {"Sc": 10.4, "Pt": 22.6, "Si": 11.8}}, "ground_state": {"method": "r²SCAN", "program": "our DFT code", "energy_above_hull_meV_per_atom": 0, "magnetic_order": "none"}, "run_times": {"this_property": ["Our DFT code, r²SCAN single point with Bader charges (14 atoms, 420 k-points): 13 s on 16 vCPUs (AMD EPYC)."]}}